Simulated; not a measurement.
{"formula": "MgPt2In3", "space_group": "Pmc2_1", "property": "plasma frequency and Fermi velocity", "method": {"name": "r²SCAN", "program": "The DFT code and BoltzTraP2 26.3.1", "known_error": "In our tests on 28 metals, its plasma frequencies missed the measured ones by 13% in the median and were mostly too high, most of all in the magnets Fe and FeSn, at 1.7 and 2.6 times the measured."}, "notes": ["BoltzTraP2 interpolated the bands from 2625 irreducible k-points. The sums over the Fermi surface are at 300 K, without spin–orbit coupling. The plasma frequency is Drude's, unscreened. All electrons are taken to have one mean free path λ, which isn't calculated. Correlations that make electrons heavier are left out."], "values": {"plasma_frequency_eV": 4.06, "rms_fermi_velocity_1e5_m_per_s": 7.11, "resistivity_times_mean_free_path_1e-16_ohm_m2": 22.5, "lowest_plasma_frequency_eV": 3.0, "highest_plasma_frequency_eV": 5.12, "resistivity_times_mean_free_path_along_best_axis_1e-16_ohm_m2": 15.1, "resistivity_times_mean_free_path_along_worst_axis_1e-16_ohm_m2": 36.1}, "structure": {"cell": {"a": 3.763, "b": 9.159, "c": 6.933}, "sites": [["Mg", "2a", 0, 0.0625, 0], ["Pt", "2a", 0, 0.4106, 0.2743], ["Pt", "2b", 0.5, 0.0918, 0.7129], ["In", "2a", 0, 0.3007, 0.6489], ["In", "2b", 0.5, 0.1913, 0.3202], ["In", "2b", 0.5, 0.415, 0.9735]], "relaxed_in": "r²SCAN", "starting_structure": "a calculated one from the Alexandria database"}, "ground_state": {"method": "r²SCAN", "program": "dft", "energy_above_hull_meV_per_atom": 78, "magnetic_order": "none"}, "notes_on_the_results": {"notes": ["The plasma frequency is 5.12 eV along a, 3.76 along c and 3.00 along b, with a root mean square of 4.06. On their own k-mesh, these sums have 0.25 states per eV and atom at the Fermi level.", "The resistivity times λ is 15.1 × 10⁻¹⁶ Ω m² along a, 25.4 along c and 36.1 along b, with a harmonic mean of 22.5."]}, "run_times": {"this_property": ["r²SCAN single point with band energies, 11 runs (12 atoms, 168 k-points): from 10 s (bands at 69 k-points) to 1.8 min (bands at 875 k-points) on 16 vCPUs, summing to 8.6 min.", "BoltzTraP2, band interpolation and Boltzmann transport, 5 runs (12 atoms): from 12 s (7 bands, 69 irreducible k-points) to 82 s (9 bands, 2,625 irreducible k-points) on 4 vCPUs (AMD EPYC), summing to 2.5 min.", "Together these used 2.5 vCPU-hours."]}}